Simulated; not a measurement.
{"formula": "VAs", "space_group": "Cmcm", "property": "magnetic ordering temperature, exchange couplings and magnons", "method": {"name": "r²SCAN linear response, with a classical Monte Carlo", "program": "The DFT code and UppASD 6.0.2"}, "notes": ["These values belong to the calculated collinear order, which may well not be the real one, and another order would have others.", "The spins are turned slightly, with all the electrons free to relax, and the energy is mapped on E = −Σ J e·e over pairs of unit vectors, so a positive J favours parallel spins.", "The Curie–Weiss temperature is much rougher than an ordering temperature, and can have the wrong sign where couplings compete.", "A coupling's neighbours are the number of such pairs that an atom of its first site has, on average.", "The remaining notes are on the crystal's structure and ground state.", "A non-collinear magnetic order, of which none was calculated, may be lower.", "r²SCAN can give a metal moments that are too large, or that the real one lacks, and can choose the wrong order.", "r²SCAN's large moments on V made several metals' volumes over 5% too large in our tests."], "caution": "Some of these results are doubtful; see the notes after them.", "structure": {"cell": {"a": 3.453, "b": 6.127, "c": 6.186}, "sites": [["V", "4a", 0, 0, 0], ["As", "4c", 0, 0.3328, 0.25]], "relaxed_in": "r²SCAN", "starting_structure": "a calculated one from the Materials Project"}, "values": {"neel_temperature_K": 478, "mean_field_temperature_K": 654, "curie_weiss_temperature_K": 59, "model_keeps_the_order": true, "magnon_bandwidth_meV": 352, "fastest_magnon_speed_km_per_s": 51, "mean_spins_with_what_they_induce_μB": {"V": 1.6}, "chief_couplings": [{"pair": "V–V", "distance_Å": 3.09, "neighbours": 2, "spins": "parallel", "J_meV": 43.3}, {"pair": "V–V", "distance_Å": 3.45, "neighbours": 2, "spins": "parallel", "J_meV": -8.5}, {"pair": "V–V", "distance_Å": 3.52, "neighbours": 4, "spins": "opposed", "J_meV": -20.5}, {"pair": "V–V", "distance_Å": 4.64, "neighbours": 4, "spins": "parallel", "J_meV": 5.1}, {"pair": "V–V", "distance_Å": 4.68, "neighbours": 8, "spins": "opposed", "J_meV": 1.6}, {"pair": "V–V", "distance_Å": 7.08, "neighbours": 4, "spins": "parallel", "J_meV": 1.8}]}, "ground_state": {"method": "r²SCAN", "program": "dft", "energy_above_hull_meV_per_atom": 0, "magnetic_order": "antiferromagnetic"}, "notes_on_the_results": {"notes": ["The state that began with all its spins parallel has lost its moments, and lies 173 meV per spin above this order in r²SCAN, which is far more than parallel spins do in the model. So its spins don't follow the model, and none of these values can be relied on.", "In this calculation it is a metal.", "All of one atom's couplings add up to: V +169 meV. In such a sum each counts as positive where it favours this order. The model fades them out between 12 and 24 Å, and each sum is of the faded ones, though the chief couplings are given whole. In the model, parallel spins lie 77 meV per spin above this order, with the structure held.", "In the model this order is stable against every small turn, so no spiral, canting or other order lies lower.", "The magnons are from linear spin-wave theory without anisotropy. The higher magnons would be broadened by the electrons' spin flips.", "The response is on a k-mesh of 686 points, with a smearing of 0.1 eV.", "A metal's distant couplings converge slowly. In our test on 142 metals of up to 16 atoms, by the force theorem, a k-mesh 1.5 times as fine, with the couplings faded out by 36 Å, changed the mean-field temperature by a median 1%. It changed those stiffnesses and magnon speeds that we would give as values by a median 3%, and one in ten by over 14%, and it reversed the order's stability against small turns in 9 of the metals.", "The remaining notes are on the crystal's structure and ground state.", "The crystal's relaxation moved far from the starting structure.", "The crystal's relaxation began in space group Pnma with 8 atoms in the primitive cell, and ended within 0.03 Å of the higher symmetry of space group Cmcm."]}, "run_times": {"this_property": ["r²SCAN single point (8 atoms, 108 k-points, spin-polarised, light settings): 23 s on 4 vCPUs (AMD EPYC).", "r²SCAN single point with exchange couplings (8 atoms, 686 k-points, spin-polarised): 10 min on 4 vCPUs (Intel Xeon).", "UppASD, classical Heisenberg Monte Carlo temperature scan with the model's ground state and spin waves (4 spins and 3,512 couplings per cell, supercells of some thousands of spins): 6.2 min on 4 vCPUs (AMD EPYC).", "Together these used 67 vCPU-minutes."]}}